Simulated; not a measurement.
{"formula": "CuInO2", "space_group": "R-3m", "property": "point defect", "of": {"defect": "interstitial O"}, "method": {"name": "HSE06 supercell at one k-point, with the atoms held where r²SCAN left them after a search in PBEsol, and corrected for its size", "program": "VASP 6.6.1, with our DFT code for the band gap and the permittivities, and pydefect 0.10.1 for the correction", "known_error": "This sort of defect wasn't checked systematically, but donors' levels deeper than 0.1 eV were 0.3 eV from measured ones on average, and anion vacancies' 0.5 eV."}, "notes": ["Charges from +2 to −2 were calculated, in a supercell of 64 atoms whose images lie 9.6 Å apart. There, at one mean-value k-point, away from Γ, VASP relaxed 17 defect structures with PBEsol, and then, with r²SCAN, the best at each charge that the defect held. A relaxation stops, often at its first step in the second functional, once it is predicted to gain under 4 meV more in the first or 8 meV in the second, and that gain is counted. One that runs out of steps may have up to 50 meV left. The size correction (after Kumagai and Oba) uses a static permittivity of 6.7 to 9.0 by axis.", "Each charge's spin was chosen in PBEsol, at a k-point that splits degenerate levels, so a higher one may be the true one. Only its likeliest places were calculated, so a lower one may have been missed. Only the nearest neighbours are listed, so longer bonds may be left out.", "The remaining notes are on the crystal's structure and ground state.", "r²SCAN binds monovalent Cu in oxides too weakly against divalent Cu and the metal, by about 0.1 eV for each Cu atom in our test against measurement. So it makes Cu₂O unstable against CuO and Cu, though the real one is stable.", "r²SCAN puts Cu's and Ag's filled d levels too high, so such a compound's gap is typically 0.8 to 1.5 eV too narrow, and can close."], "structure": {"cell": {"a": 3.307, "c": 17.318}, "sites": [["Cu", "3a", 0, 0, 0], ["In", "3b", 0, 0, 0.5], ["O", "6c", 0, 0, 0.1056]], "relaxed_in": "r²SCAN", "starting_structure": "a measured one from the Crystallography Open Database"}, "values": {"host_band_gap_eV": 1.69, "stable_charges": [1, 0], "transition_levels": [{"charges": "+1/0", "above_valence_band_eV": 0.75, "below_conduction_band_eV": 0.94}]}, "ground_state": {"method": "r²SCAN", "program": "our DFT code", "energy_above_hull_meV_per_atom": 21, "magnetic_order": "none"}, "notes_on_the_results": {"notes": ["VASP then ran HSE06 on three of the defect's structures and on the perfect cell, with the atoms held. Those are the states that were stable in r²SCAN or might become so, and the hybrid hasn't tested any other charge. The valence-band top is the perfect cell's highest level, moved by r²SCAN's step from its k-point to the true top, and the gap of 1.7 eV is HSE06's by our DFT code.", "As the Fermi level rises through the gap, the defect's charge goes from +1 to 0. (+1/0) lies 0.75 eV above the valence-band top and 0.94 eV below the conduction-band bottom. No negative state was found to be stable in the gap (though the crossing (0/−1) lies only 0.18 eV inside the conduction band).", "Counting from the valence-band top, the study from r²SCAN's energies, in the same gap, has (+1/0) at 0.66 eV.", "At a charge of 0, with two unpaired electrons and 83% of the atoms' spin on three Cu and one O, it has 3 Cu at 1.95 Å and 1 In at 2.34 Å. At a charge of +1, with one unpaired electron and 75% of the atoms' spin on three Cu, it has 3 Cu at 1.92 to 1.95 Å and 1 In at 2.42 Å."]}, "run_times": {"this_property": ["Our DFT code, r²SCAN single point (4 atoms, 196 k-points): 5 s on 4 vCPUs (AMD EPYC).", "Our DFT code, HSE06 single point with band energies (4 atoms, 256 k-points, bands at 2 k-points): 20 s on 16 vCPUs (AMD EPYC).", "Our DFT code, r²SCAN single point with band energies (4 atoms, 432 k-points, bands at 4 k-points): 5 s on 4 vCPUs (AMD EPYC).", "Our DFT code, r²SCAN DFPT Γ-point phonons, permittivity and Born charges with their ground state (4 atoms, 500 k-points, further k-points of its own for the field's response): 23 s on 16 vCPUs (AMD EPYC).", "pydefect, finite-size charge corrections, 17 runs: 2 to 3 s each on 4 vCPUs (AMD EPYC), summing to 38 s.", "Its runs, timed or not, include those on the perfect crystal, and the semilocal search for the defect's structures."]}}